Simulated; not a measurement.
{"formula": "K3Ag2Br7", "space_group": "I4/mmm", "property": "relaxed structure and formation energy", "method": {"name": "r²SCAN+rVV10", "program": "dft"}, "notes": ["A learned potential took the relaxation's first steps, and DFT finished it. No distortion of lower symmetry was looked for, except any that an order of spins or orbitals brings, so the crystal may be unstable against one.", "The hull is built from a list of measured and predicted phases of these elements, in the same method. Most of those were relaxed by a learned potential and then loosely by DFT, which in a few left the potential's cell as it was.", "In our tests the cohesive energies of 22 transition metals missed by 0.4 eV per atom on average, and a compound carries its elements' errors in proportion.", "The states at the Fermi level are averaged over about 0.1 eV.", "A label such as K1 counts that element's sites, in the structure's order.", "The formation energy is relative to bcc K, fcc Ag and solid Br₂.", "Our list of phases has no other structure of this formula, so none was compared."], "caution": "Some of these results are doubtful; see the notes after them.", "structure": {"cell": {"a": 5.313, "c": 26.458}, "sites": [["K", "2a", 0, 0, 0], ["K", "4e", 0, 0, 0.1778], ["Ag", "4e", 0, 0, 0.3999], ["Br", "2b", 0, 0, 0.5], ["Br", "4e", 0, 0, 0.2995], ["Br", "8g", 0, 0.5, 0.0942]], "relaxed_in": "r²SCAN+rVV10", "before_relaxation": {"source": "a calculated one from the Alexandria database", "space_group": "I4/mmm", "cell": {"a": 5.432, "c": 26.962}, "sites": [["K", "2a", 0, 0, 0], ["K", "4e", 0, 0, 0.1781], ["Ag", "4e", 0, 0, 0.3999], ["Br", "2b", 0, 0, 0.5], ["Br", "4e", 0, 0, 0.3002], ["Br", "8g", 0, 0.5, 0.0945]]}}, "values": {"formation_energy_eV_per_atom": -1.155, "energy_above_hull_meV_per_atom": 19, "cohesive_energy_eV_per_atom": 2.78, "band_gap_eV": 0.0, "states_at_fermi_level_per_eV_per_atom": 0.17, "unenhanced_sommerfeld_coefficient_mJ_per_K2_per_mol_of_atoms": 0.41, "density_g_per_cm3": 3.97, "volume_Å3_per_atom": 31.12, "magnetic_order": "none", "dimensions_of_bonding": 3, "is_polar": false, "nearest_neighbours_Å": {"Ag–Br": 2.65, "K–Br": 3.22}, "neighbours": {"K1": "12 Br (8 at 3.64 and 4 at 3.76 Å) [KBr₁₂ cuboctahedron]", "K2": "9 Br (1 at 3.22, 4 at 3.46 and 4 at 3.80 Å)", "Ag": "6 Br (1 at 2.65 and 5 at 2.66 Å) [AgBr₆ octahedron, angles 87 to 93°]", "Br1": "2 Ag at 2.65 Å (180° apart) and 4 K at 3.76 Å", "Br2": "1 Ag at 2.66 Å and 5 K (1 at 3.22 and 4 at 3.80 Å)", "Br3": "2 Ag at 2.66 Å (173° apart) and 4 K (2 at 3.46 and 2 at 3.64 Å)"}, "lowest_mixture_of_other_formulas": [{"formula": "KAgBr3", "space_group": "Pnma", "share_of_atoms": 0.833, "formation_energy_eV_per_atom": -1.013, "structure_is_from": "Alexandria"}, {"formula": "KBr", "space_group": "Fm-3m", "share_of_atoms": 0.167, "formation_energy_eV_per_atom": -1.979, "structure_is_from": "the Materials Project"}], "energy_above_that_mixture_meV_per_atom": 19}, "notes_on_the_results": {"notes": ["Through its 6 Br, Ag shares corners with 5 Ag (Ag–Br–Ag 173 to 180°). That count leaves out K.", "The relaxed crystal is itself among the listed phases, one from Alexandria.", "No lower state came from starting with parallel or opposed spins.", "Its electrons could fill whole bands, but these overlap the next by at least 1.72 eV.", "By the formula's charges, there are holes on its Ag or its anions, which r²SCAN+rVV10 may spread too far. So the real crystal may have moments or a gap, as most other salts with such holes do in our calculations."], "on_the_method": {"known_error": "On compounds with a large volume per atom in our tests, it missed measured formation enthalpies by 0.06 eV per atom and volumes by 1.7% on average. Its competing phases and elements may have used any of our builds. Put on one zero, their energies agreed within 0.13 meV per atom in nine of ten, but about one magnetic run in fifty ended in another state."}}, "run_times": {"relaxation_and_ground_state": ["The learned potential PET-MAD, first guess at the structure, which DFT may not use (12 atoms): 12 s on 4 vCPUs (Intel Xeon).", "r²SCAN+rVV10 single point, 7 runs (12 atoms): from 14 s (25 k-points, spin-polarised) to 35 s (64 k-points, spin-polarised, light settings) on 4 vCPUs, summing to 2.6 min.", "r²SCAN+rVV10 single point, 9 runs: from 7 s (12 atoms, 256 k-points) to 14 s (24 atoms, 32 k-points, spin-polarised, light settings) on 16 vCPUs (AMD EPYC), summing to 94 s.", "r²SCAN+rVV10 relaxation (12 atoms, 100 k-points, 5 steps): 10 s on 16 vCPUs (AMD EPYC).", "r²SCAN+rVV10 single point with band energies (12 atoms, 128 k-points, bands at 92 k-points): 10 s on 16 vCPUs (AMD EPYC).", "Together these used 42 vCPU-minutes."]}}